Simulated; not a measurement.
{"material": "amorphous Ti₀.₈Zn₀.₂O₁.₈ on monolayer WS₂", "family": "amorphous insulators on monolayer channels", "design": {"channel": "WS2", "host": "Ti", "guest": "Zn", "share": 0.2, "nitrogen": 0}, "what": "one periodic stack of amorphous Ti₀.₈Zn₀.₂O₁.₈ and monolayer WS₂, with two interfaces", "formula": "Ti36W12Zn9H8O85S24", "method": "A stack is periodic, with one perfect trigonal prismatic sheet of 12 formula units between the two faces of a film of the insulator. The film was melted and quenched alone by the learned potential PET-MAD, with every mass set to 25 u, and four hydrogens on each face, which extra anions balance (two H₂O in an oxide). Restraints kept it within 21 Å, the anions apart, and each hydrogen on an anion near its face. That potential, with D3's dispersion, laid the sheet on the film and set the stack's height. Then r²SCAN+rVV10 relaxed its atoms for up to about eight steps at Γ, and r²SCAN at one other k-point lined up the sheet and the film's middle by the potentials at their atoms. The insulator's edges are medians over 6 cells of the glass alone, which PET-MAD quenched and r²SCAN relaxed. They are from PBE0 with 1/ε∞ of exact exchange, in one snapshot of PET-MAD's zero-point and 300 K vibrations. The sheet is cut from the 2H crystal, as r²SCAN+rVV10 relaxes that. Its edges are the free sheet's in HSE06, each moved as spin–orbit coupling moves r²SCAN's. The code is our DFT code, but for the crystal, the spin–orbit shifts and the glass's ε∞, which are VASP's.", "check_against_measurements": {"summary": "This method failed its check, against 20 barriers for holes by photoemission on MoS₂ and WS₂ of one or more layers. A change of insulator was 1.31 eV off (root mean square), where 0.5 was allowed and predicting no change gives 1.28. The values were 1.0 eV off, and the worst, one each of TiO₂ and ZnO, 2.5 eV. Three changes of channel on silica were 0.95 eV off, against 0.57. Six conduction edges by internal photoemission were from 0.4 eV too low to 1.4 eV too high. These figures are from before hydrogen was tethered to the anions in the melt. The channel's gap, which the barrier for electrons subtracts, is unchecked, as are the density, the permittivity and the bonds.", "properties": {}}, "caveats": ["The barriers rest on the dipoles of the film's faces, which the potential and the assumed amount of hydrogen set, and the standard errors leave that out. The potential feels no long-range field, and nothing keeps a film unpolarised. So a stack's barriers are for the film's middle, between faces whose own can differ by 2 eV. An insulator that is grown on a sheet may meet it quite differently, and its screening of the sheet's gap isn't included.", "A stack has a gap if r²SCAN gives it over 0.3 eV at its one k-point. The others are averaged in, and the mean is unsound if they are the majority.", "By our own rule, a cell is partly crystallised if its cations' strongest Bragg peak is over half a perfect crystal's. Glassy ones have 0.15 to 0.4 of it, and some lie between.", "The hybrid's gaps of these glasses can miss those of real films by about 2 eV either way. Silica's is 9.9 eV against a measured 8.9 (Afanas'ev and Stesmans, 2000).", "The quick quench leaves defects in some films, such as molecules of water, or silicon with under four anions."], "this_stack": {"electron_barrier_ev": 0.678, "hole_barrier_ev": 1.899, "r2scan_gap_at_one_k_point_ev": 2.097}, "mean_of_all_stacks": {"electron_barrier_ev": 0.301, "hole_barrier_ev": 2.275, "percent_with_a_gap": 100.0}, "partly_crystallised": false, "strongest_bragg_peak_of_the_cations": 0.215, "closest_pair_across_without_hydrogen": {"atoms": "S–O", "angstrom": 3.07}, "hydrogens_on_no_anion": 0, "oxygens_with_two_or_more_hydrogens": 2, "quench_ps": 15.3, "structure_from_learned_potential": {"lattice_angstrom": [[10.97, 0.0, 0.0], [-5.485, 9.5, 0.0], [0.0, 0.0, 26.84]], "sites_fractional": [["W", 0.1718, 0.6515, 0.0571], ["S", 0.8385, 0.3185, 0.9978], ["S", 0.8402, 0.3191, 0.1144], ["W", 0.3388, 0.985, 0.057], ["S", 0.0066, 0.6524, 0.9987], ["S", 0.0058, 0.6518, 0.1153], ["W", 0.1715, 0.1511, 0.056], ["S", 0.8395, 0.8186, 0.9983], ["S", 0.8388, 0.8187, 0.1149], ["W", 0.3396, 0.4855, 0.0558], ["S", 0.0054, 0.1514, 0.9977], ["S", 0.005, 0.1523, 0.1138], ["W", 0.5058, 0.8187, 0.0568], ["S", 0.1727, 0.4863, 0.9981], ["S", 0.1726, 0.4836, 0.1138], ["W", 0.5065, 0.3189, 0.0566], ["S", 0.1728, 0.9846, 0.9985], ["S", 0.1723, 0.9863, 0.1148], ["W", 0.6726, 0.6519, 0.0565], ["S", 0.3392, 0.3181, 0.9981], ["S", 0.3389, 0.319, 0.1138], ["W", 0.8393, 0.9848, 0.0565], ["S", 0.5063, 0.6533, 0.9982], ["S", 0.5049, 0.6515, 0.1145], ["W", 0.6729, 0.1523, 0.0566], ["S", 0.338, 0.8177, 0.9994], ["S", 0.3389, 0.8184, 0.1152], ["W", 0.8393, 0.4857, 0.0565], ["S", 0.5054, 0.1515, 0.9989], ["S", 0.5062, 0.1522, 0.1149], ["W", 0.0054, 0.8183, 0.0569], ["S", 0.6726, 0.4853, 0.9982], ["S", 0.6726, 0.4856, 0.1148], ["W", 0.0054, 0.3181, 0.0558], ["S", 0.6732, 0.9853, 0.9992], ["S", 0.6727, 0.986, 0.1149], ["O", 0.1885, 0.17, 0.5349], ["Ti", 0.0046, 0.1517, 0.5185], ["Ti", 0.437, 0.1047, 0.4367], ["O", 0.5326, 0.6408, 0.7416], ["O", 0.7801, 0.0988, 0.8729], ["O", 0.9419, 0.2633, 0.704], ["O", 0.3952, 0.006, 0.3123], ["O", 0.5859, 0.8956, 0.6377], ["Ti", 0.7126, 0.7185, 0.7759], ["O", 0.1492, 0.239, 0.2118], ["Ti", 0.5747, 0.5826, 0.582], ["O", 0.7612, 0.3731, 0.8536], ["O", 0.7613, 0.8534, 0.721], ["Ti", 0.775, 0.2591, 0.7198], ["O", 0.2484, 0.9028, 0.5403], ["O", 0.1474, 0.8001, 0.3438], ["O", 0.6506, 0.8059, 0.8174], ["O", 0.6012, 0.4505, 0.6258], ["O", 0.4829, 0.5949, 0.6483], ["Ti", 0.1807, 0.2112, 0.4087], ["O", 0.1402, 0.5486, 0.2186], ["Ti", 0.5908, 0.1727, 0.5339], ["Ti", 0.4672, 0.8281, 0.5836], ["Ti", 0.2822, 0.5224, 0.3412], ["O", 0.4841, 0.2298, 0.4912], ["Ti", 0.9629, 0.3766, 0.3721], ["O", 0.5228, 0.9306, 0.8093], ["Ti", 0.8323, 0.7695, 0.4931], ["O", 0.4462, 0.8123, 0.7175], ["O", 0.3424, 0.9058, 0.6365], ["Ti", 0.145, 0.5554, 0.7796], ["O", 0.5088, 0.9692, 0.9122], ["O", 0.1769, 0.8078, 0.2437], ["Ti", 0.0374, 0.2496, 0.6469], ["Ti", 0.7339, 0.0153, 0.8143], ["O", 0.5101, 0.8466, 0.3822], ["O", 0.1428, 0.1566, 0.7499], ["Ti", 0.094, 0.7989, 0.7687], ["O", 0.7078, 0.7503, 0.4427], ["O", 0.0574, 0.4713, 0.3151], ["O", 0.9147, 0.5979, 0.2746], ["O", 0.695, 0.294, 0.5849], ["O", 0.2811, 0.4318, 0.2843], ["O", 0.8374, 0.448, 0.3647], ["Ti", 0.1259, 0.5195, 0.5666], ["O", 0.0047, 0.5831, 0.5548], ["O", 0.2327, 0.4889, 0.736], ["Ti", 0.2982, 0.1457, 0.7191], ["O", 0.2777, 0.1435, 0.4415], ["O", 0.3456, 0.1535, 0.6543], ["O", 0.7325, 0.6455, 0.3498], ["O", 0.0633, 0.0077, 0.3786], ["O", 0.8214, 0.1982, 0.3858], ["O", 0.3042, 0.2603, 0.3477], ["O", 0.4105, 0.3464, 0.7268], ["Ti", 0.3453, 0.2858, 0.5041], ["O", 0.3054, 0.9142, 0.4225], ["Ti", 0.2646, 0.9884, 0.5965], ["O", 0.6037, 0.1034, 0.4546], ["O", 0.1443, 0.3682, 0.3829], ["O", 0.9675, 0.0395, 0.6708], ["Zn", 0.8038, 0.4809, 0.5506], ["Ti", 0.3241, 0.7956, 0.3737], ["O", 0.5059, 0.1987, 0.3803], ["O", 0.0165, 0.1563, 0.3056], ["O", 0.8329, 0.1523, 0.5084], ["O", 0.2446, 0.6258, 0.4017], ["O", 0.2931, 0.38, 0.456], ["O", 0.4582, 0.5839, 0.365], ["O", 0.755, 0.9041, 0.3485], ["O", 0.4464, 0.4401, 0.5459], ["Ti", 0.9779, 0.9791, 0.7347], ["O", 0.4918, 0.1712, 0.8633], ["Zn", 0.4125, 0.0263, 0.8107], ["Zn", 0.1044, 0.87, 0.4093], ["O", 0.7278, 0.154, 0.774], ["O", 0.5361, 0.7216, 0.5583], ["Ti", 0.9236, 0.941, 0.6078], ["O", 0.9664, 0.1302, 0.5902], ["Ti", 0.6193, 0.7737, 0.6735], ["Ti", 0.6361, 0.7265, 0.3799], ["Zn", 0.0495, 0.2559, 0.7666], ["Ti", 0.9408, 0.9781, 0.3287], ["O", 0.7512, 0.7792, 0.6264], ["Ti", 0.1273, 0.63, 0.2743], ["Ti", 0.3643, 0.4633, 0.6995], ["O", 0.9165, 0.8008, 0.7738], ["O", 0.6905, 0.5606, 0.8054], ["Ti", 0.1796, 0.9207, 0.2896], ["Zn", 0.8733, 0.2891, 0.8534], ["O", 0.0286, 0.1512, 0.4506], ["Ti", 0.1919, 0.2423, 0.277], ["O", 0.8027, 0.4244, 0.7422], ["Ti", 0.5464, 0.2707, 0.6302], ["O", 0.215, 0.8952, 0.8131], ["Zn", 0.6681, 0.02, 0.382], ["O", 0.8998, 0.9305, 0.5301], ["O", 0.1487, 0.6852, 0.7286], ["O", 0.0352, 0.3814, 0.812], ["O", 0.0705, 0.917, 0.6087], ["O", 0.5911, 0.3663, 0.298], ["Ti", 0.7611, 0.512, 0.3223], ["Ti", 0.4662, 0.7594, 0.7806], ["O", 0.987, 0.7683, 0.4659], ["O", 0.0073, 0.6149, 0.8068], ["Ti", 0.8041, 0.2439, 0.4607], ["Zn", 0.2575, 0.7181, 0.6702], ["Ti", 0.1772, 0.4709, 0.4604], ["Zn", 0.1204, 0.7368, 0.5069], ["O", 0.0309, 0.3937, 0.6154], ["O", 0.7513, 0.3461, 0.4952], ["O", 0.3029, 0.6585, 0.815], ["O", 0.9957, 0.8928, 0.2839], ["O", 0.2231, 0.6208, 0.4992], ["O", 0.6253, 0.1902, 0.6758], ["O", 0.1289, 0.9411, 0.7195], ["O", 0.2771, 0.1244, 0.2712], ["Zn", 0.4746, 0.9967, 0.6934], ["Ti", 0.4321, 0.2156, 0.3218], ["O", 0.9859, 0.4147, 0.4403], ["Ti", 0.814, 0.4974, 0.8047], ["O", 0.5376, 0.9881, 0.5477], ["O", 0.2784, 0.6592, 0.6036], ["O", 0.413, 0.0885, 0.7443], ["O", 0.4403, 0.1578, 0.5755], ["O", 0.7432, 0.6237, 0.5387], ["O", 0.3021, 0.6924, 0.3091], ["O", 0.2226, 0.3337, 0.6574], ["O", 0.9017, 0.0494, 0.7871], ["O", 0.1026, 0.3654, 0.5209], ["H", 0.4398, 0.9926, 0.2834], ["H", 0.9253, 0.6851, 0.2612], ["H", 0.2169, 0.2624, 0.1852], ["H", 0.1432, 0.462, 0.2199], ["H", 0.6087, 0.0121, 0.9034], ["H", 0.5899, 0.2504, 0.8585], ["H", 0.4621, 0.8927, 0.8886], ["H", 0.4974, 0.1135, 0.8904]]}, "structure_after_r2scan": {"lattice_angstrom": [[10.97, 0.0, 0.0], [-5.485, 9.5, 0.0], [0.0, 0.0, 26.84]], "sites_fractional": [["W", 0.1397, 0.6112, 0.0458], ["S", 0.8068, 0.2787, 0.9868], ["S", 0.8073, 0.2785, 0.1038], ["W", 0.3066, 0.9447, 0.0456], ["S", 0.9736, 0.6116, 0.987], ["S", 0.9733, 0.6118, 0.1042], ["W", 0.1399, 0.1114, 0.0453], ["S", 0.807, 0.7782, 0.9869], ["S", 0.807, 0.7785, 0.1038], ["W", 0.3067, 0.4452, 0.0453], ["S", 0.9736, 0.1113, 0.9866], ["S", 0.9731, 0.1114, 0.1037], ["W", 0.4731, 0.7782, 0.0456], ["S", 0.14, 0.4452, 0.9868], ["S", 0.1397, 0.444, 0.1037], ["W", 0.474, 0.2791, 0.0459], ["S", 0.1403, 0.9448, 0.9869], ["S", 0.1401, 0.945, 0.104], ["W", 0.6402, 0.6118, 0.0454], ["S", 0.3072, 0.2785, 0.9871], ["S", 0.3062, 0.2784, 0.1039], ["W", 0.807, 0.945, 0.0452], ["S", 0.4735, 0.612, 0.9869], ["S", 0.4733, 0.6116, 0.1039], ["W", 0.6405, 0.1119, 0.0454], ["S", 0.3054, 0.7771, 0.9875], ["S", 0.3065, 0.7781, 0.1043], ["W", 0.807, 0.4453, 0.0455], ["S", 0.4733, 0.1128, 0.9876], ["S", 0.4739, 0.1116, 0.104], ["W", 0.9737, 0.7783, 0.0454], ["S", 0.6403, 0.4451, 0.987], ["S", 0.6408, 0.4458, 0.1041], ["W", 0.9735, 0.2779, 0.0451], ["S", 0.6401, 0.9447, 0.9871], ["S", 0.6405, 0.9451, 0.1038], ["O", 0.2027, 0.1904, 0.5376], ["Ti", 0.0118, 0.1625, 0.5222], ["Ti", 0.4422, 0.109, 0.4386], ["O", 0.5542, 0.6511, 0.7459], ["O", 0.7813, 0.1041, 0.8746], ["O", 0.9676, 0.2883, 0.7089], ["O", 0.3623, 0.9991, 0.3108], ["O", 0.611, 0.9149, 0.638], ["Ti", 0.7315, 0.7345, 0.7802], ["O", 0.1398, 0.2669, 0.2188], ["Ti", 0.5918, 0.5924, 0.5872], ["O", 0.7872, 0.3946, 0.8579], ["O", 0.7751, 0.8746, 0.7265], ["Ti", 0.7988, 0.282, 0.7242], ["O", 0.2643, 0.9167, 0.5456], ["O", 0.1251, 0.8224, 0.3493], ["O", 0.6648, 0.8171, 0.822], ["O", 0.6183, 0.4615, 0.6312], ["O", 0.5042, 0.611, 0.6523], ["Ti", 0.2011, 0.2366, 0.4132], ["O", 0.1402, 0.55, 0.217], ["Ti", 0.6059, 0.184, 0.5364], ["Ti", 0.4897, 0.8409, 0.5854], ["Ti", 0.2962, 0.5595, 0.3446], ["O", 0.4957, 0.235, 0.4935], ["Ti", 0.9755, 0.3455, 0.3676], ["O", 0.5495, 0.9489, 0.7994], ["Ti", 0.8421, 0.7794, 0.5011], ["O", 0.467, 0.8158, 0.7153], ["O", 0.3618, 0.9207, 0.6416], ["Ti", 0.1674, 0.5753, 0.7848], ["O", 0.4529, 0.9424, 0.8926], ["O", 0.1319, 0.7981, 0.2481], ["Ti", 0.0582, 0.2706, 0.6512], ["Ti", 0.7498, 0.0271, 0.8157], ["O", 0.4856, 0.8939, 0.3755], ["O", 0.1629, 0.1716, 0.7548], ["Ti", 0.1142, 0.8167, 0.7703], ["O", 0.7149, 0.744, 0.4507], ["O", 0.0656, 0.4806, 0.3178], ["O", 0.8986, 0.5676, 0.2761], ["O", 0.7131, 0.3056, 0.5875], ["O", 0.2933, 0.4503, 0.2913], ["O", 0.8188, 0.384, 0.3581], ["Ti", 0.1415, 0.5366, 0.5681], ["O", 0.0212, 0.6005, 0.5572], ["O", 0.2642, 0.515, 0.7421], ["Ti", 0.3194, 0.1586, 0.7248], ["O", 0.2924, 0.162, 0.4446], ["O", 0.3699, 0.17, 0.6598], ["O", 0.733, 0.6045, 0.3595], ["O", 0.0609, 0.0303, 0.3843], ["O", 0.841, 0.1707, 0.3923], ["O", 0.3042, 0.2666, 0.3498], ["O", 0.4295, 0.3597, 0.7326], ["Ti", 0.361, 0.2997, 0.5073], ["O", 0.2925, 0.9236, 0.4292], ["Ti", 0.285, 0.0032, 0.6017], ["O", 0.6154, 0.1126, 0.4534], ["O", 0.1708, 0.3931, 0.3862], ["O", 0.9848, 0.0606, 0.6751], ["Zn", 0.8216, 0.4898, 0.5525], ["Ti", 0.3052, 0.818, 0.3725], ["O", 0.4956, 0.1941, 0.3796], ["O", 0.0148, 0.1991, 0.3179], ["O", 0.8413, 0.1619, 0.5105], ["O", 0.2461, 0.6451, 0.4004], ["O", 0.3087, 0.3989, 0.4603], ["O", 0.4735, 0.6185, 0.3694], ["O", 0.7479, 0.8875, 0.3605], ["O", 0.4662, 0.4508, 0.5499], ["Ti", 0.9965, 0.9973, 0.7386], ["O", 0.5107, 0.2042, 0.8615], ["Zn", 0.4305, 0.0303, 0.8193], ["Zn", 0.0993, 0.8937, 0.4158], ["O", 0.7612, 0.185, 0.78], ["O", 0.56, 0.7345, 0.5611], ["Ti", 0.943, 0.9616, 0.6122], ["O", 0.9855, 0.152, 0.5942], ["Ti", 0.6386, 0.7925, 0.6766], ["Ti", 0.658, 0.7047, 0.386], ["Zn", 0.0721, 0.273, 0.7721], ["Ti", 0.933, 0.0103, 0.3393], ["O", 0.7738, 0.7987, 0.6313], ["Ti", 0.1171, 0.6248, 0.2725], ["Ti", 0.3877, 0.4787, 0.7046], ["O", 0.9354, 0.8171, 0.7752], ["O", 0.7151, 0.5823, 0.8121], ["Ti", 0.1467, 0.9237, 0.2919], ["Zn", 0.8846, 0.2954, 0.8534], ["O", 0.0485, 0.1775, 0.455], ["Ti", 0.1886, 0.2634, 0.2839], ["O", 0.8248, 0.4477, 0.7456], ["Ti", 0.5667, 0.2821, 0.6344], ["O", 0.2298, 0.9122, 0.8161], ["Zn", 0.6646, 0.0118, 0.3931], ["O", 0.9127, 0.9486, 0.5351], ["O", 0.1714, 0.7018, 0.7321], ["O", 0.0569, 0.4004, 0.8161], ["O", 0.0905, 0.9394, 0.6131], ["O", 0.5792, 0.3495, 0.2948], ["Ti", 0.7504, 0.471, 0.3244], ["Ti", 0.4839, 0.767, 0.7806], ["O", 0.9953, 0.7831, 0.4727], ["O", 0.0309, 0.6352, 0.8106], ["Ti", 0.8165, 0.2529, 0.4608], ["Zn", 0.2784, 0.7296, 0.6723], ["Ti", 0.1819, 0.4822, 0.4611], ["Zn", 0.1403, 0.757, 0.5085], ["O", 0.0543, 0.4154, 0.6189], ["O", 0.7649, 0.3566, 0.496], ["O", 0.3261, 0.6867, 0.82], ["O", 0.9754, 0.9252, 0.2914], ["O", 0.2312, 0.6354, 0.4985], ["O", 0.646, 0.2027, 0.6811], ["O", 0.1472, 0.9586, 0.7217], ["O", 0.2544, 0.1305, 0.2732], ["Zn", 0.4928, 0.0082, 0.6995], ["Ti", 0.4189, 0.2076, 0.3211], ["O", 0.9909, 0.4125, 0.4346], ["Ti", 0.8382, 0.5185, 0.809], ["O", 0.5522, 0.9992, 0.5481], ["O", 0.3001, 0.6771, 0.6035], ["O", 0.43, 0.0971, 0.7505], ["O", 0.4584, 0.1711, 0.5796], ["O", 0.7612, 0.6338, 0.5462], ["O", 0.292, 0.7107, 0.3074], ["O", 0.2429, 0.3515, 0.6627], ["O", 0.9241, 0.068, 0.7914], ["O", 0.108, 0.3828, 0.5221], ["H", 0.4081, 0.9758, 0.2848], ["H", 0.8936, 0.639, 0.2565], ["H", 0.1737, 0.2398, 0.1901], ["H", 0.1482, 0.4653, 0.2156], ["H", 0.5527, 0.9723, 0.8935], ["H", 0.6128, 0.275, 0.86], ["H", 0.405, 0.8429, 0.8852], ["H", 0.4928, 0.1703, 0.8956]]}, "definitions": "The barrier for holes is the channel's valence edge less the insulator's, and that for electrons is the insulator's conduction edge less the channel's. By our own rule, the glass's valence edge passes over one filled level for every 20 anions, which in oxides usually puts it 0.2 to 0.7 eV under the highest, and with nitrogen can put it further. Its conduction edge passes over up to as many empty levels that are spread over fewer than ten atoms.", "run_times": ["r²SCAN and HSE06 on the channel in our DFT code, 2 runs (3 to 12 atoms): 22 to 28 s each on 16 vCPUs (AMD EPYC, Intel Xeon).", "melt, quench and vibrations of the glass with PET-MAD, 6 runs (112 atoms): 2,624 to 3,456 s each on 4 vCPUs (AMD EPYC).", "r²SCAN relaxation of the glass in our DFT code, 6 runs (112 atoms): 181 to 658 s each on 16 vCPUs (AMD EPYC, Intel Xeon).", "levels of the glass in our DFT code, once with HSE06 and twice with dielectric-dependent PBE0, 6 runs (112 atoms): 344 to 886 s each on 16 vCPUs (AMD EPYC, Intel Xeon).", "melt and quench of the film with PET-MAD, 16 runs (138 atoms): 922 to 3,727 s each on 4 vCPUs (AMD EPYC, Intel Xeon).", "relaxation of the sheet on the film with PET-MAD and D3, 16 runs (174 atoms): 472 to 1,337 s each on 4 vCPUs (AMD EPYC).", "r²SCAN+rVV10 relaxation of the stack in our DFT code, 15 runs (174 atoms): 68 to 162 s each on 16 vCPUs (AMD EPYC, Intel Xeon).", "r²SCAN+rVV10 relaxation of the stack in our DFT code, with no result as it stopped with an error, 2 runs: 133 to 184 s each on 16 vCPUs (AMD EPYC)."]}